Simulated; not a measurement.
{"formula": "ScAuZn", "space_group": "P-62m", "property": "Mössbauer parameters", "of": {"nucleus": "197Au"}, "method": {"name": "r²SCAN", "program": "dft", "known_error": "Those of linear gold(I) were 11 to 38% too small, and those of square-planar gold(III) up to 1.9 mm/s off, most of all where the measured one is near zero."}, "notes": ["Spin–orbit coupling is left out, which can move the gradients at and beside Au. In our tests it moved some heavy elements' by next to nothing, and Bi's in Bi₂Se₃ by over half.", "The line was fitted to shifts from −1.47 to +2.45 mm/s, so one outside that range may be further off."], "caution": "The crystal's structure or ground state is in some doubt; see the notes after the results.", "structure": {"cell": {"a": 7.301, "c": 3.519}, "sites": [["Sc", "3f", 0.3987, 0, 0], ["Au", "1a", 0, 0, 0], ["Au", "2d", "1/3", "2/3", 0.5], ["Zn", "3g", 0.7294, 0, 0.5]], "relaxed_in": "r²SCAN", "starting_structure": "a calculated one from the Open Quantum Materials Database"}, "values": {"sites": {"Au1": {"isomer_shift_mm_per_s": null, "quadrupole_splitting_mm_per_s": 1.24, "Vzz_1e21_V_per_m2": 11.7, "asymmetry": 0, "Vzz_axis": "along c"}, "Au2": {"isomer_shift_mm_per_s": null, "quadrupole_splitting_mm_per_s": 3.31, "Vzz_1e21_V_per_m2": 31.2, "asymmetry": 0, "Vzz_axis": "along c"}}}, "ground_state": {"method": "r²SCAN", "program": "dft", "energy_above_hull_meV_per_atom": 0, "magnetic_order": "none"}, "notes_on_the_results": {"notes": ["The parameters are for atoms at rest. Velocities are for the γ ray of 77.3 keV. The splitting has the sign of eQVzz, for the ground level's tabulated quadrupole moment Q of +547 mb (Stone, IAEA, INDC(NDS)-0833, 2021). A site's number counts its element's sites in the structure's order.", "At Au1 the isomer shift comes out as +5.18 mm/s.", "At Au2 the isomer shift comes out as +6.28 mm/s.", "By Löwdin's projections in the DFT code, Au1's d orbitals hold 9.70 electrons, and dxy + dx²−y² − (dxz + dyz)/2 − dz² is −0.03, with z along the axis of Vzz; Au2's d orbitals hold 9.59 electrons, and dxy + dx²−y² − (dxz + dyz)/2 − dz² is −0.01, with z along the axis of Vzz. These counts move charge from anions to cations, so they compare only between sites with like neighbours, and to about 0.03 electron. A positive imbalance makes Vzz more positive, but uneven p orbitals, which aren't counted, often outweigh it.", "The isomer shift is against a source in Pt, from the density at the nucleus by a straight line that is fitted to the measured shifts of 12 sites. It misses those by nearly a fifth of their range, so the shift isn't given as a value.", "The remaining notes are on the crystal's structure and ground state.", "Spin–orbit coupling takes the ground state's density of states at the Fermi level from 0.78 to 0.62 per eV per atom. So large a change may come from a sharp peak, and is then unreliable."]}, "run_times": {"this_property": ["r²SCAN single point with electric field gradients (9 atoms, 2,783 k-points): 2.0 min on 4 vCPUs (Intel Xeon).", "r²SCAN single point with electric field gradients on a coarser k-mesh as a check (9 atoms, 1,458 k-points): 38 s on 4 vCPUs (Intel Xeon).", "r²SCAN single point (9 atoms, 686 k-points): 29 s on 4 vCPUs (AMD EPYC).", "Together these used 13 vCPU-minutes."]}}